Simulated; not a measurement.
{"formula": "ZnIn2O4", "space_group": "Fd-3m", "property": "point defect", "of": {"defect": "Al on Zn's site"}, "method": {"name": "r²SCAN supercell at one k-point, searched from several starting structures in PBEsol, relaxed in VASP, given its energies by single points in our DFT code, corrected for its size, and set against HSE06's band edges", "program": "VASP 6.6.1 for the supercells' structures, with our DFT code for their energies, our DFT code for the band edges and the permittivity, and pydefect 0.10.1 for the correction", "known_error": "Twenty donors' levels were 0.15 eV from measured ones on average, but the seven deeper than 0.1 eV were 0.4 off and the worst 1.4; formation energies were 0.5 eV off for Schottky and Frenkel pairs, nearly all in halides, and a like calculation of neutral oxygen vacancies was 0.8 eV off. All those tests but the oxygen vacancies' had VASP's energies for the supercells, and not our DFT code's. The cells weren't relaxed again in our DFT code, which would usually change the energies only slightly."}, "notes": ["Charges from +1 to −1 were calculated, in a supercell of 84 atoms whose images lie 10.9 Å apart. There, at one mean-value k-point, away from Γ, VASP relaxed nine defect structures with PBEsol, and then, with r²SCAN, the best at each charge that the defect held. A relaxation stops, often at its first step in the second functional, once it is predicted to gain under 4 meV more in the first or 8 meV in the second, and that gain is counted. One that runs out of steps may have up to 50 meV left. The size correction (after Kumagai and Oba) uses a static permittivity of 10.5.", "The remaining notes are on the crystal's structure and ground state.", "The gap of an oxide of Zn, Cd, In or tetravalent Sn in r²SCAN is often half the real one."], "caution": "Some of these results are doubtful; see the notes after them.", "structure": {"origin_choice": 2, "cell": {"a": 8.925}, "sites": [["Zn", "8a", 0.125, 0.125, 0.125], ["In", "16d", 0.5, 0.5, 0.5], ["O", "32e", 0.256, 0.256, 0.256]], "relaxed_in": "r²SCAN", "starting_structure": "a calculated one from the Materials Project"}, "values": {"host_band_gap_eV": 2.95, "stable_charges": [1, 0], "further_charges_may_be_stable": true, "transition_levels": [{"charges": "+1/0", "above_valence_band_eV": 2.92, "below_conduction_band_eV": 0.03, "kind": "shallow donor"}], "formation_energy_with_fermi_level_at_valence_band_top_eV": {"+1": -2.28, "0": 0.64}, "formation_energy_with_fermi_level_in_mid_gap_eV": -0.81, "growth_for_these_energies": {"favours_the_defect": "most", "chemical_potentials_from_elements_at_0_K_eV": {"Al": -3.9, "Zn": -0.21}, "in_equilibrium_with": ["the phases into which the crystal would decompose, in its place", "solid In₂O₃ from the Materials Project", "solid ZnO from the Materials Project", "solid InO from Alexandria", "solid ZnAl₂O₄ from the Materials Project"]}}, "ground_state": {"method": "r²SCAN", "program": "our DFT code", "energy_above_hull_meV_per_atom": 33, "magnetic_order": "none"}, "notes_on_the_results": {"notes": ["Aligned by the mean electrostatic potential, HSE06's valence-band top lies 0.77 eV below r²SCAN's, and its conduction-band bottom 0.25 eV above r²SCAN's, whose gap is 1.93 eV with the supercell's settings. Unless it is said below, a deep level stays put while those edges move, so its depth changes by that edge's shift.", "The formation energies and levels are from single points in our DFT code with r²SCAN, at the same k-point, on the structures that VASP relaxed: the perfect cell's and the defect's at a charge of +1. The elements' energies are our DFT code's too, as the chemical potentials are. The structures, the spins, the orbitals that decide which states count and the band masses are VASP's. So are r²SCAN's own gap and band edges above.", "The level (+1/0) is shallow: no deeper state of its electron was found by a search that began in PBEsol, and a hydrogen-like model with a calculated band mass of 0.22 free-electron masses binds it by roughly 0.027 eV.", "At a charge of +1, it has 4 O at 1.85 Å, where Zn had 4 O at 2.02 Å.", "These energies put the crystal 33 meV per atom above its competing phases of other formulas, so it is taken as level with them, which narrows the chemical potentials' range or fixes them.", "At a charge of −1 the extra electrons spread widely from each of the search's usual starting structures that settled in PBEsol, whose conduction band lies too low. So three distorted starting structures were relaxed again at a k-point where that band lies 1.06 eV higher. None gave a settled structure with those electrons localised in the gap. A DX centre isn't ruled out.", "O₂ is taken as no richer than at 1000 K and 1 bar, and all else is at 0 K. With the Fermi level less than 2.28 eV above the valence-band top its energy is below zero, so it would form until it had pushed the Fermi level back.", "Only the nearest neighbours are listed, so longer bonds may be left out. HSE06 often makes so wide a gap too narrow, by a few tenths of an eV or, in the widest, by over 2 eV, so levels may lie further from one edge or both than is given, and one just inside the true gap may be missed. The edges' error also passes into the formation energies of charged states, and of those with a shallow or localised carrier.", "The remaining notes are on the crystal's structure and ground state.", "Learned potentials relaxed some other structures of this formula and put them higher, and DFT didn't calculate them, so one may still be lower."]}, "run_times": {"this_property": ["Our DFT code, r²SCAN single point, 3 runs: from 4 s (14 atoms, 4×4×4 k-mesh) to 54 s (84 atoms, 1 k-point, charged cell) on 4 vCPUs (Intel Xeon), summing to 81 s.", "Our DFT code, HSE06 single point (14 atoms, 4×4×4 k-mesh): 18 s on 16 vCPUs (Intel Xeon).", "Our DFT code, r²SCAN single point with band energies (14 atoms, 5×5×5 k-mesh, bands at 4 k-points): 6 s on 4 vCPUs (Intel Xeon 6975P-C).", "Our DFT code, r²SCAN DFPT Γ-point phonons, permittivity and Born charges with their ground state (14 atoms, 5×5×5 k-mesh, further k-points of its own for the field's response): 2.7 min on 4 vCPUs (AMD EPYC).", "pydefect, finite-size charge corrections, 8 runs: 2 s each on 4 vCPUs (AMD EPYC), summing to 16 s.", "Its runs, timed or not, include those on the perfect crystal, and any on an element, but not those behind its hull of competing phases."]}}